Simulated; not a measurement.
{"formula": "LiFe4CrO8", "space_group": "C2/m", "property": "band gap", "method": {"name": "HSE06, without phonons or spin–orbit coupling", "program": "dft", "known_error": "In our tests on 44 magnetic insulators of 3d metals, HSE06 missed the measured gap, mostly an edge of absorption, by 0.7 eV on average, and was usually too wide."}, "notes": ["The least direct gap is taken within one spin.", "Excitations within a partly filled d shell can absorb light far below this gap.", "The remaining notes are on the crystal's structure and ground state.", "r²SCAN+U can choose the wrong magnetic order, or give one to a crystal that really has none."], "structure": {"cell": {"a": 10.091, "b": 5.9, "c": 5.881, "beta": 124.89}, "sites": [["Li", "2a", 0, 0, 0], ["Fe", "4e", 0.25, 0.25, 0], ["Fe", "4i", 0.3774, 0, 0.6144], ["Cr", "2c", 0, 0, 0.5], ["O", "4i", 0.2424, 0, 0.7506], ["O", "4i", 0.2482, 0, 0.2278], ["O", "8j", 0.009, 0.2382, 0.7465]], "relaxed_in": "r²SCAN+U (U = 2.5 eV on Fe and 1 eV on Cr)", "starting_structure": "a calculated one from the Materials Project"}, "values": {"band_gap_eV": 2.62, "gap_type": "between opposite spins", "valence_top_at": "Γ", "conduction_bottom_at": "Γ", "least_direct_gap_eV": 3.17, "least_direct_gap_at": "Γ", "sizes_of_the_largest_moments_within_atomic_spheres_μB": {"Fe": 4.0, "Cr": 2.4}}, "ground_state": {"method": "r²SCAN+U", "program": "dft", "energy_above_hull_meV_per_atom": 13, "band_gap_eV": 1.68, "magnetic_order": "ferrimagnetic"}, "notes_on_the_results": {"notes": ["The valence top is in the majority spin, and the conduction bottom in the other."]}, "run_times": {"this_property": ["HSE06 single point with band energies (14 atoms, 48 k-points, bands at 7 k-points, spin-polarised): 28 s on 16 vCPUs (Intel Xeon)."]}}